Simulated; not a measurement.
{"formula": "Rb3ZnNi2F9", "space_group": "P-3m1", "property": "magnetic ordering temperature, exchange couplings and magnons", "method": {"name": "r²SCAN+U (U = 2.4 eV on Ni) fit to collinear orders' energies, with a classical Monte Carlo", "program": "The DFT code and UppASD 6.0.2", "known_error": "On oxides and fluorides with a U it was mostly too low, and came within a quarter of the measured ordering temperature for 7 of 9 in our first test but only 1 of 11 in a second, where it gave 0.1 to 2 times the measured one, and it was far too high for a ferromagnetic iodide."}, "notes": ["The couplings are from the energies of collinear orders, with the relaxed crystal held. 13 runs were made, in cells of up to 30 atoms. The k-meshes have 24 to 64 points.", "The magnons are from linear spin-wave theory without anisotropy.", "The Curie–Weiss temperature is much rougher than an ordering temperature, and can have the wrong sign where couplings compete.", "A coupling's neighbours are the number of such pairs that an atom of its first site has, on average.", "With the same couplings, quantum spins S would have mean-field and Curie–Weiss temperatures (S + 1)/S times as large as these classical ones.", "With a U the couplings and magnons may still be too strong. Classical spins order too low, which can hide that in the temperature.", "The remaining notes are on the crystal's structure and ground state.", "In our tests on five chlorides and bromides, the gap in r²SCAN with a U was up to 1.5 eV too narrow. We have tested no fluoride, whose gap may be several eV too narrow.", "r²SCAN+U can choose the wrong magnetic order, or give one to a crystal that really has none."], "caution": "The crystal's structure or ground state is in some doubt; see the notes after the results.", "values": {"neel_temperature_K": 61, "mean_field_temperature_K": 121, "curie_weiss_temperature_K": -133, "model_keeps_the_order": true, "magnon_bandwidth_meV": 30, "fastest_magnon_speed_km_per_s": 11, "slowest_magnon_speed_km_per_s": 6.5, "mean_spins_with_what_they_induce_μB": {"Ni": 2.0}, "chief_couplings": [{"pair": "Ni–Ni", "distance_Å": 4.08, "neighbours": 3, "spins": "opposed", "J_meV": -10.6}, {"pair": "Ni–Ni", "distance_Å": 5.78, "neighbours": 3, "spins": "opposed", "J_meV": -0.4}, {"pair": "Ni–Ni", "distance_Å": 5.78, "neighbours": 6, "spins": "parallel", "J_meV": -0.27}, {"pair": "Ni–Ni", "distance_Å": 7.08, "neighbours": 2, "spins": "parallel", "J_meV": -0.01}, {"pair": "Ni–Ni", "distance_Å": 8.18, "neighbours": 3, "spins": "opposed", "J_meV": 0.02}]}, "structure": {"cell": {"a": 5.779, "c": 7.078}, "sites": [["Rb", "1a", 0, 0, 0], ["Rb", "2d", "1/3", "2/3", 0.3325], ["Zn", "1b", 0, 0, 0.5], ["Ni", "2d", "1/3", "2/3", 0.8337], ["F", "3e", 0.5, 0, 0], ["F", "6i", 0.1674, 0.8326, 0.6675]], "relaxed_in": "r²SCAN+U (U = 2.4 eV on Ni)", "starting_structure": "a calculated one from the Alexandria database"}, "ground_state": {"method": "r²SCAN+U", "program": "dft", "energy_above_hull_meV_per_atom": 2, "magnetic_order": "antiferromagnetic"}, "notes_on_the_results": {"notes": ["They are fitted to E = −Σ J e·e over pairs of unit vectors, so a positive J favours parallel spins. There are 6 couplings, out to 8.2 Å, which take in those of longer bonds. Of the couplings, 1 is too small to tell from none, and taken as none. The fit misses the energies by 0.01 meV per spin, where those energies span 33 meV per spin.", "All of one atom's couplings add up to: Ni +31.2 meV. In such a sum each counts as positive where it favours this order. In the model, parallel spins lie 33 meV per spin above this order, with the structure held.", "In the model this order is stable against every small turn, so no spiral, canting or other order lies lower.", "The remaining notes are on the crystal's structure and ground state.", "In rougher runs, whose k-points may differ, another magnetic order lies only 1.1 meV per Ni above the one that is given, and has a gap in r²SCAN+U that is about 0.3 eV narrower."]}, "run_times": {"this_property": ["r²SCAN+U single point, 6 runs (spin-polarised): from 17 s (15 atoms, 4×4×4 k-mesh) to 51 s (30 atoms, 36 k-points) on 4 vCPUs (Intel Xeon), summing to 2.9 min.", "r²SCAN+U single point, 7 runs (30 atoms, 24 k-points, spin-polarised): 5 to 24 s each on 16 vCPUs, summing to 95 s.", "UppASD, classical Heisenberg Monte Carlo temperature scan with the model's ground state and spin waves (2 spins and 17 couplings per cell, supercells of some thousands of spins): 17 s on 16 vCPUs (AMD EPYC).", "Together these used 41 vCPU-minutes."]}}